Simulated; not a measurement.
{"formula": "Y2ZrIr3", "space_group": "P-3m1", "property": "electric field gradients and quadrupole couplings", "method": {"name": "r²SCAN", "program": "dft", "known_error": "These runs use's own PAW data, which differ from the ground state's."}, "notes": ["The gradients are for atoms at rest. Vzz is the tensor's principal value of largest size. A coupling is the size of eQVzz/h, for the isotope's tabulated quadrupole moment Q (Stone, IAEA, INDC(NDS)-0833, 2021). A site's number counts its element's sites in the structure's order.", "Spin–orbit coupling is left out, which can move the gradients at and beside Ir. In our tests it moved some heavy elements' by next to nothing, and Bi's in Bi₂Se₃ by over half."], "caution": "Some of these results are doubtful; see the notes after them.", "structure": {"cell": {"a": 4.753, "c": 5.909}, "sites": [["Y", "2d", "1/3", "2/3", 0.3378], ["Zr", "1a", 0, 0, 0], ["Ir", "1b", 0, 0, 0.5], ["Ir", "2d", "1/3", "2/3", 0.8593]], "relaxed_in": "r²SCAN", "starting_structure": "a calculated one from the Alexandria database"}, "values": {"sites": {"Y": {"Vzz_1e21_V_per_m2": -0.43, "asymmetry": 0.0}, "Zr": {"Vzz_1e21_V_per_m2": 1.82, "asymmetry": 0.0, "isotope": "91Zr", "quadrupole_coupling_size_MHz": 7.74, "highest_NQR_line_MHz": 2.32}, "Ir1": {"Vzz_1e21_V_per_m2": -8.93, "asymmetry": 0.0, "Vzz_axis": "along c (towards a neighbouring Zr)", "isotope": "191Ir", "quadrupole_coupling_size_MHz": 176, "highest_NQR_line_MHz": 88.1}, "Ir2": {"Vzz_1e21_V_per_m2": 3.65, "asymmetry": 0.0, "Vzz_axis": "along c (towards a neighbouring Y)", "isotope": "191Ir", "quadrupole_coupling_size_MHz": 72.1, "highest_NQR_line_MHz": 36.0}}}, "ground_state": {"method": "r²SCAN", "program": "dft", "energy_above_hull_meV_per_atom": 65, "magnetic_order": "none"}, "notes_on_the_results": {"notes": ["By Löwdin's projections in the DFT code, Ir1's d orbitals hold 8.15 electrons, and dxy + dx²−y² − (dxz + dyz)/2 − dz² is +0.08, with z along the axis of Vzz; Ir2's d orbitals hold 8.11 electrons, and dxy + dx²−y² − (dxz + dyz)/2 − dz² is −0.05, with z along the axis of Vzz. These counts move charge from anions to cations, so they compare only between sites with like neighbours, and to about 0.03 electron. A positive imbalance makes Vzz more positive, but uneven p orbitals, which aren't counted, often outweigh it.", "The gradient at Ir1 and Ir2 is less sure than the known error says.", "At Y and Zr, a coarser mesh of k-points may change the gradient by up to a quarter, or by 0.04 × 10²¹ V/m² where it is small.", "The remaining notes are on the crystal's structure and ground state.", "The crystal lies 65 meV per atom above another structure of this formula, one built by analogy with a form of Y₂MnIr₃, in space group P6_3/mmc."]}, "run_times": {"this_property": ["r²SCAN single point with electric field gradients (6 atoms, 3,888 k-points): 1.7 min on 4 vCPUs (Intel Xeon).", "r²SCAN single point with electric field gradients on a coarser k-mesh as a check (6 atoms, 1,764 k-points): 60 s on 4 vCPUs (Intel Xeon).", "r²SCAN single point (6 atoms, 972 k-points): 24 s on 4 vCPUs (Intel Xeon).", "Together these used 12 vCPU-minutes."]}}